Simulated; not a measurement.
{"formula": "Be2Si2AsP3", "space_group": "C2", "property": "spin–orbit splittings at the band edges", "method": {"name": "r²SCAN with spin–orbit coupling", "program": "dft", "known_error": "In our tests on 11 semiconductors with no atom heavier than tellurium, r²SCAN's split-off energies were typically 5% under the measured ones (in Carrier and Wei, arXiv:cond-mat/0403409), while its gaps are usually too narrow, and its spin splittings have had only one test against measurement (Sakano et al., arXiv:1205.3005)."}, "notes": ["The bands, and so the gap, were made self-consistent with spin–orbit coupling, with no atom moved.", "Coordinates of k are in the reciprocal axes of the conventional cell.", "The remaining notes are on the crystal's structure and ground state.", "The gap in r²SCAN is typically 20 to 30% too narrow, by our tests."], "values": {"r²SCAN_gap_without_the_coupling_eV": 1.29, "r²SCAN_gap_with_the_coupling_eV": 1.25, "valence_top_at": "near k = (0, 0, 0.01)", "conduction_bottom_at": "zone-boundary point k = (1, 0, 0)", "valence_split_off_energy_eV": 0.12, "valence_spin_splitting_meV": 1, "valence_spin_splitting_coefficient_α_eV_Å": 0.14, "conduction_spin_splitting_meV": 0, "conduction_spin_splitting_coefficient_α_eV_Å": "under 0.05"}, "structure": {"cell": {"a": 11.519, "b": 5.168, "c": 5.173, "beta": 116.53}, "sites": [["Be", "4c", 0.128, 0, 0.8702], ["Si", "4c", 0.1268, 0.4868, 0.3824], ["As", "2a", 0, 0.761, 0], ["P", "2b", 0, 0.2283, 0.5], ["P", "4c", 0.25, 0.2424, 0.2379]], "relaxed_in": "r²SCAN", "starting_structure": "a calculated one from the Open Quantum Materials Database"}, "ground_state": {"method": "r²SCAN", "program": "dft", "energy_above_hull_meV_per_atom": 4, "magnetic_order": "none"}, "notes_on_the_results": {"notes": ["Without the coupling, the valence edge at Γ has three levels within 18 meV. With it, the second pair of levels there lies 15 meV lower than the first, and the third 128 meV lower. That fits one threefold level which the crystal field has split, with a split-off energy of 120 meV, though the levels' orbitals weren't examined.", "Without the coupling, the conduction edge isn't a threefold level that lies clear of the other bands, so it gets no split-off energy.", "Spins at the valence edge: the band's two branches lie 1.1 meV apart. The edge lies 0.007 Å⁻¹ from Γ, where time reversal makes them meet, and under 1 meV higher than the band there. Near Γ they part by 2αk, with a linear coefficient α of 0.14 eV Å roughly along [1 0 −2] and next to nothing across it. The spins keep mostly to one axis, along [1 0 3]. Their component along it makes up 100% of their squared length, with each direction of k weighted by its splitting squared. But the spin–orbit field that splits the branches keeps less to one axis than the spins do, since they follow it more fully along some axes than along others. The field's share, which is the largest α² over the sum of α² along α's three principal axes, is 96%, and counts as the overall share.", "Spins at the conduction edge: the band's two branches lie within 1 meV of each other. Near the zone-boundary point k = (1, 0, 0) they have no splitting that is linear in k, or one with a coefficient under 0.05 eV Å."]}, "run_times": {"this_property": ["r²SCAN+SOC single point with band energies (8 atoms, 75 k-points, with a search for the band edges): 61 s on 16 vCPUs (AMD EPYC)."]}}